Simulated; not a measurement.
{"formula": "CaYPd2Si4", "space_group": "Amm2", "property": "orbital make-up of the electronic states", "method": {"name": "r²SCAN, with Löwdin's projections of the states", "program": "our DFT code", "known_error": "In our tests on 61 crystals, our DFT code and VASP agreed within 0.05 eV on a centre and 1 point on a share nine times in ten, but another choice of orbitals often changes a share by 10 to 60% of itself, and typically moves a centre by 0.1 eV, or by 0.3 for an early metal's d and 0.7 for a metal's p."}, "notes": ["Our DFT code projects the states on free atoms' orbitals, made orthogonal by Löwdin's method, and our own script averages over energy, so counts and shares are approximate.", "A shell's centre is the mean energy of the middle 80% of its filled states, over all its element's atoms, and its marks are the means around their 10% and 90% points. Its count includes its share of the bonds, so a formally empty shell has one too.", "Energies are from the Fermi level, and states are counted down to −12 eV, or −17 for Y 4d and Si 3p. A shell may have gaps between its marks, so its centre is a mean and needn't be a level. Weight in a distant band can pull a mark far out, and the centre too.", "Densities of states are of both spins, and are converged to about 5%, except beside narrow peaks and in dips. Those at the Fermi level are averaged over about 0.1 eV, so beside a steep edge they take in its tail.", "The rest of the states lies in shells that aren't named, such as most elements' outer s, or in no orbital, as between the atoms. Most metals' empty p shells aren't projected on, so their neighbours' counts and shares take in part of that weight.", "The empty d shell of Ca is projected on for the shares, and not for the counts.", "The d shells of Ca and Y are wide enough to take in part of the neighbours' states, so their weight in the filled states and at the Fermi level can be too high."], "structure": {"cell": {"a": 4.005, "b": 4.114, "c": 17.668}, "sites": [["Ca", "2a", 0, 0, 0], ["Y", "2b", 0.5, 0, 0.2041], ["Pd", "2a", 0, 0, 0.7739], ["Pd", "2b", 0.5, 0, 0.4284], ["Si", "2a", 0, 0, 0.3503], ["Si", "2a", 0, 0, 0.6395], ["Si", "2b", 0.5, 0, 0.5666], ["Si", "2b", 0.5, 0, 0.8522]], "relaxed_in": "r²SCAN", "starting_structure": "a calculated one from the Open Quantum Materials Database"}, "values": {"filled_shells": {"Y 4d": {"electrons_per_atom": 2.1, "centre_eV": -2.66, "lower_mark_eV": -7.9, "upper_mark_eV": -0.4}, "Pd 4d": {"electrons_per_atom": 9.3, "centre_eV": -4.42, "lower_mark_eV": -6.2, "upper_mark_eV": -2.4}, "Si 3p": {"electrons_per_atom": 3.0, "centre_eV": -3.55, "lower_mark_eV": -7.5, "upper_mark_eV": -0.8}}, "states_at_the_fermi_level_per_eV_per_atom": 0.32, "mean_states_per_eV_per_atom_in_ranges_from_the_fermi_level": {"−1.5 to 0 eV": 0.43, "−0.3 to 0 eV": 0.35, "0 to 0.3 eV": 0.32, "0 to 1.5 eV": 0.28}, "shares_at_the_fermi_level_percent": {"Si 3p": 42, "Y 4d": 21, "Pd 4d": 13, "Ca 3d": 10, "the rest": 13}, "states_at_the_fermi_level_per_eV_per_atom_of_its_element": {"Ca 3d": 0.26, "Y 4d": 0.55, "Pd 4d": 0.17, "Si 3p": 0.27}}, "ground_state": {"method": "r²SCAN", "program": "our DFT code", "energy_above_hull_meV_per_atom": 51, "magnetic_order": "none"}, "notes_on_the_results": {"notes": ["Within 1.5 eV of the Fermi level the density of states, per eV and atom and averaged over about 0.1 eV, is highest (0.48) at −0.55 eV. Within 1.5 eV of the Fermi level it is lowest (0.19) at +1.40 eV."]}, "run_times": {"this_property": ["Our DFT code, r²SCAN single point with density of states, 2 runs (8 atoms, 9×9×9 k-mesh, 16×16×16 k-mesh for the density of states): 47 to 49 s each on 16 vCPUs (AMD EPYC).", "Of these, the runs added for the analysis of the shells (methods run: r²SCAN) used 13 vCPU-minutes.", "Of these, the runs added for the analysis of the Fermi level (methods run: r²SCAN) used 13 vCPU-minutes.", "A calculation may also rest on runs that weren't added for it."]}}